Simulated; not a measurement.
{"formula": "Tm2CdS4", "space_group": "Fd-3m", "property": "the band gap in LAK, TASK, mTASK or HLE17, semilocal stand-ins for a hybrid", "method": {"name": "a meta-GGA made for gaps, starting from the crystal as relaxed in r²SCAN", "program": "VASP 6.6.1", "settings": {"functional": "mTASK"}, "run_in": "mTASK", "in_general": "Each meta-GGA is self-consistent on the ground state's structure and magnetic order, without spin–orbit coupling. Against measured gaps, our mean signed errors for s–p semiconductors and for insulators over 4.5 eV were: TASK +0.1 and −0.5 eV, mTASK +0.4 and +0.5, LAK −0.2 and −2.4, HLE17 −0.3 and −1.7, and r²SCAN −0.6 and −2.5. All were low for oxides with empty d shells, and TASK averaged −0.7 in oxides and fluorides. VASP gives the levels, and our own scripts find the band edges. Any check in GPAW calls Libxc through a wrapper of our own for LAK and HLE17, and makes some of its PAW files afresh.", "caveats": ["Our PAW files hold the 4f electrons of Tm in the core, as those of a trivalent ion, so its 4f moments and levels are left out unless a method treats that shell by name."]}, "structure": {"origin_choice": 2, "cell": {"a": 11.113}, "sites": [["Tm", "16c", 0, 0, 0], ["Cd", "8b", 0.375, 0.375, 0.375], ["S", "32e", 0.2422, 0.2422, 0.2422]], "relaxed_in": "r²SCAN", "starting_structure": "a calculated one from the Materials Project"}, "values": {"band_gap_in_mTASK_in_eV": 2.57, "excess_of_the_least_direct_gap_over_the_band_gap_in_mTASK_in_eV": 0}, "notes_on_the_results": {"notes": ["Band gap in mTASK, by VASP, on the structure that r²SCAN gave: 2.57 eV, direct, at Γ.", "Band gap in r²SCAN itself, by our DFT code in the ground state: 1.61 eV, direct, at Γ."]}, "run_times": {"this_calculation": ["VASP, mTASK ground state and band-edge search (14 atoms, 3×3×3 k-mesh): 5.6 min on 16 vCPUs (AMD EPYC)."]}}